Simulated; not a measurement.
{"formula": "Sr2Ag3Ga5", "space_group": "P-4m2", "property": "plasma frequency and Fermi velocity", "method": {"name": "r²SCAN", "program": "The DFT code and BoltzTraP2 26.3.1", "known_error": "In our tests on 28 metals, its plasma frequencies missed the measured ones by 13% in the median and were mostly too high, most of all in the magnets Fe and FeSn, at 1.7 and 2.6 times the measured."}, "notes": ["BoltzTraP2 interpolated the bands from 11160 irreducible k-points. The sums over the Fermi surface are at 300 K, without spin–orbit coupling. The plasma frequency is Drude's, unscreened. All electrons are taken to have one mean free path λ, which isn't calculated. Correlations that make electrons heavier are left out."], "values": {"plasma_frequency_eV": 5.19, "rms_fermi_velocity_1e5_m_per_s": 7.99, "resistivity_times_mean_free_path_1e-16_ohm_m2": 15.3, "lowest_plasma_frequency_eV": 3.34, "highest_plasma_frequency_eV": 5.9, "resistivity_times_mean_free_path_along_best_axis_1e-16_ohm_m2": 12.1, "resistivity_times_mean_free_path_along_worst_axis_1e-16_ohm_m2": 32.7}, "structure": {"cell": {"a": 4.422, "c": 11.167}, "sites": [["Sr", "2g", 0, 0.5, 0.2573], ["Ag", "1a", 0, 0, 0], ["Ag", "2g", 0, 0.5, 0.8587], ["Ga", "1b", 0.5, 0.5, 0], ["Ga", "1c", 0.5, 0.5, 0.5], ["Ga", "1d", 0, 0, 0.5], ["Ga", "2g", 0, 0.5, 0.6282]], "relaxed_in": "r²SCAN", "starting_structure": "a calculated one from the Alexandria database"}, "ground_state": {"method": "r²SCAN", "program": "dft", "energy_above_hull_meV_per_atom": 50, "magnetic_order": "none"}, "notes_on_the_results": {"notes": ["The plasma frequency is 5.90 eV in the ab plane and 3.34 along c, with a root mean square of 5.19. On their own k-mesh, these sums have 0.35 states per eV and atom at the Fermi level.", "The resistivity times λ is 12.1 × 10⁻¹⁶ Ω m² in the ab plane and 32.7 along c, with a harmonic mean of 15.3.", "The remaining notes are on the crystal's structure and ground state.", "Another structure of this formula, one from Alexandria in space group Ibam, lies 24 meV per atom below the crystal."]}, "run_times": {"this_property": ["r²SCAN single point with band energies (10 atoms, 196 k-points, bands at 50 k-points): 20 s on 4 vCPUs (AMD EPYC).", "r²SCAN single point with band energies, 22 runs (10 atoms, 196 k-points): from 8 s (bands at 105 k-points) to 79 s (bands at 320 k-points) on 16 vCPUs, summing to 13 min.", "BoltzTraP2, band interpolation and Boltzmann transport, 5 runs (10 atoms, 6 bands): from 6 s (50 irreducible k-points) to 22 s (1,536 irreducible k-points) on 4 vCPUs (Intel Xeon), summing to 53 s.", "BoltzTraP2, band interpolation and Boltzmann transport, 2 runs (10 atoms, 6 bands): 82 s (4,125 irreducible k-points) and 12 min (11,160 irreducible k-points) on 32 vCPUs (AMD EPYC).", "Together these used 11 vCPU-hours."]}}